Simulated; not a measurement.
{"formula": "Ca5Zr3F22", "space_group": "P2_12_12", "property": "Pockels effect", "method": {"name": "r²SCAN perturbation theory for χ⁽²⁾, the Raman tensors, the Born charges and the vibrations at Γ, in a clamped cell at 0 K and at low optical frequency", "program": "The DFT code, with our own scripts for combining those by Veithen, Gonze and Ghosez's formula", "known_error": "In our tests on ten bulk crystals with gaps over 1.5 eV in r²SCAN, a main entry was typically 16% from the measured one and 0.6 to 1.3 times it, but three or four times off against films of AlN and GaN, and other entries were rougher."}, "notes": ["r is in Voigt's notation, with x, y and z along a, b and c. Symmetry gives the entries that aren't listed, and all change sign in the inverted crystal.", "Each largest value is over all polarisations of the light and directions of the field. The field's sense, which isn't given, is the one that makes r positive, and its parts' signs follow that.", "A field E changes the refractive index n by −n³rE/2.", "The remaining notes are on the crystal's structure and ground state.", "The gap of a halide in r²SCAN is typically 25 to 35% too narrow, by our tests."], "structure": {"cell": {"a": 7.387, "b": 9.993, "c": 9.893}, "sites": [["Ca", "2a", 0, 0, 0.0183], ["Ca", "2a", 0, 0, 0.4621], ["Ca", "2b", 0, 0.5, 0.9409], ["Ca", "4c", 0.2366, 0.2885, 0.2475], ["Zr", "2b", 0, 0.5, 0.5392], ["Zr", "4c", 0.2475, 0.2123, 0.7772], ["F", "4c", 0.0037, 0.1971, 0.8788], ["F", "4c", 0.0167, 0.6552, 0.1204], ["F", "4c", 0.0574, 0.8506, 0.2904], ["F", "4c", 0.0647, 0.1528, 0.6291], ["F", "4c", 0.0818, 0.6165, 0.3709], ["F", "4c", 0.0887, 0.3905, 0.7139], ["F", "4c", 0.2166, 0.0093, 0.8296], ["F", "4c", 0.2215, 0.6111, 0.605], ["F", "4c", 0.2254, 0.3939, 0.4684], ["F", "4c", 0.2385, 0.1127, 0.1053], ["F", "4c", 0.2409, 0.8515, 0.0671]], "relaxed_in": "r²SCAN", "starting_structure": "a measured one from the Crystallography Open Database"}, "values": {"largest_r_pm_per_V": 0.22, "largest_n3r_pm_per_V": 0.86, "largest_n3r_over_the_permittivity_along_the_field_pm_per_V": 0.09, "of_the_largest_r": {"light_polarised": "at θ = 45° from z and φ = 0° from x", "field": "along b", "electrons_part_pm_per_V": -0.01, "ions_part_pm_per_V": 0.23, "clamped_permittivity_along_the_field": 9.56, "vibrations_that_give_most": [{"frequency_cm-1": 70, "part_pm_per_V": 0.22, "kinetic_energy": "71% on F, 17% on Zr and 12% on Ca"}, {"frequency_cm-1": 333, "part_pm_per_V": -0.21, "kinetic_energy": "84% on F and 12% on Zr"}, {"frequency_cm-1": 209, "part_pm_per_V": 0.2, "kinetic_energy": "61% on F and 30% on Ca"}]}, "r_pm_per_V": {"r52": 0.22, "r63": -0.19, "r41": -0.01}, "electrons_parts_pm_per_V": {"r52": -0.01, "r63": -0.01, "r41": -0.01}, "ions_parts_pm_per_V": {"r52": 0.23, "r63": -0.18, "r41": 0.0}, "refractive_indices_for_light_polarised": {"along a": 1.589, "along b": 1.567, "along c": 1.557}}, "ground_state": {"method": "r²SCAN", "program": "dft", "energy_above_hull_meV_per_atom": 0, "magnetic_order": "none"}, "notes_on_the_results": {"notes": ["The electrons' response keeps r²SCAN's own gap, which is about 6.2 eV on its k-mesh, though a mesh can miss the band edges. The cell is clamped, as above its acoustic resonances, so the part that a piezoelectric strain adds is left out.", "An assumed error of 0.06 eV/Å² in the force constants could change the largest r by about 0.06 pm/V.", "The product n³r is largest for about the same light and field as r.", "The ratio of n³r to the clamped permittivity along the field is largest for about the same light and field as r."]}, "run_times": {"this_property": ["r²SCAN DFPT Raman tensors and χ⁽²⁾ with their ground state (60 atoms, 12 k-points, further k-points of its own for the field's response): 3.8 min on 16 vCPUs (Intel Xeon).", "r²SCAN DFPT Γ-point phonons, permittivity and Born charges with their ground state (60 atoms, 3×3×3 k-mesh, further k-points of its own for the field's response): 12 min on 16 vCPUs (Intel Xeon).", "Together these used 4.1 vCPU-hours."]}}